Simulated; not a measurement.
{"formula": "MoCr2MnAl2", "space_group": "P4mm", "property": "surface energy and work function", "of": {"face": "(0 0 1)", "terminations": ["Al, with Mn at 1.44 Å beneath it as cut", "Cr, with Cr at 1.29 Å and Al at 2.89 Å beneath it as cut"]}, "method": {"name": "r²SCAN on a slab", "program": "dft", "known_error": "In our r²SCAN tests on four faces of Fe and Ni, work functions were 0.25 to 1.0 eV too low, and Fe's mean surface energy matched measurement; other magnets' are untested."}, "notes": ["The slab was started in the crystal's magnetic order, and no other was tried at the face.", "The surface stress is rough: in our test on one face of a metal, it went from 0.8 to 1.9 N/m with the mesh and the thickness.", "The moments are sizes, for each element's outermost atoms, however deep those lie. Each is within a sphere whose radius is about 0.4 of its atom's shortest bond, so a change in that bond at the face changes the value by that alone.", "The cut breaks 52.6 Cr–Al (2.67 to 2.83 Å) and 10.5 Cr–Mn (2.98 Å) bonds per nm², for the two new faces together.", "The slab's two sides differ, so its energy and stress are their means, and any pair of numbers is in the order of the terminations.", "The slab is bare and stoichiometric. A learned potential (PET-OMat) chose its cut and starting positions, from which r²SCAN relaxed it, with its middle held. A reconstruction may have been missed, and no other thickness was tried.", "The remaining notes are on the crystal's structure and ground state.", "r²SCAN puts the magnetic metals Cr, Fe and Co too low in energy beside many of their compounds, so one that has been made can seem unstable, most of all where that element is among its competing phases.", "r²SCAN can give a metal moments that are too large, or that the real one lacks, and can choose the wrong order.", "r²SCAN's large moments on Cr made several metals' volumes over 5% too large in our tests."], "values": {"mean_surface_energy_J_per_m2": 1.89, "work_function_eV": [4.15, 3.84], "mean_tensile_surface_stress_averaged_over_directions_N_per_m": 1.7, "outer_atoms_move_out_from_slab_middle_A": [{"Al": -0.03}, {"Cr": 0.05}], "moment_within_spheres_of_topmost_atoms_μB": [{"Mn": 2.8, "Mo": 0.78, "Cr": 2.72}, {"Mn": 2.61, "Mo": 0.87, "Cr": 3.29}], "their_moment_within_spheres_in_the_crystal_μB": [{"Mn": 2.67, "Mo": 0.83, "Cr": 2.73}, {"Mn": 2.67, "Mo": 0.83, "Cr": 2.46}]}, "structure": {"cell": {"a": 3.082, "c": 8.827}, "sites": [["Mo", "1a", 0, 0, 0], ["Cr", "1a", 0, 0, 0.3576], ["Cr", "1b", 0.5, 0.5, 0.5041], ["Mn", "1b", 0.5, 0.5, 0.8421], ["Al", "1a", 0, 0, 0.6786], ["Al", "1b", 0.5, 0.5, 0.1768]], "relaxed_in": "r²SCAN", "starting_structure": "a calculated one, made by putting other elements into a structure from the Materials Project or the Crystallography Open Database and relaxing it with the learned potential PET-OMat", "slab": {"atoms": 12, "thickness_A": 17.7, "surface_cell": {"a": 3.08, "b": 3.08, "gamma": 90.0}}}, "ground_state": {"method": "r²SCAN", "program": "dft", "energy_above_hull_meV_per_atom": 96, "magnetic_order": "ferrimagnetic"}, "notes_on_the_results": {"notes": ["Another cut of this face gives 1.83 J/m², as the mean of its two sides."]}, "run_times": {"this_property": ["The learned potential PET-OMat, first guess at the structure, which DFT may not use (6 atoms): 9 s on 4 vCPUs (AMD EPYC).", "The learned potential PET-OMat, screening and relaxations of candidate slabs, 3 runs (at most 96 atoms): from 47 s (1 face) to 2.8 min (14 faces) on 16 vCPUs (AMD EPYC), summing to 4.5 min.", "r²SCAN relaxation in a fixed cell, 6 runs (spin-polarised, cell with vacuum): from 51 s (12 atoms, 144 k-points, 4 steps) to 58 min (48 atoms, 36 k-points, 5 steps) on 16 vCPUs (AMD EPYC), summing to 1.9 h.", "r²SCAN single point, 11 runs (spin-polarised): from 38 s (12 atoms, 324 k-points, cell with vacuum) to 41 min (48 atoms, 72 k-points, cell with vacuum) on 16 vCPUs, summing to 87 min.", "Together these used 56 vCPU-hours.", "These runs were for 6 cuts of its faces together."]}}